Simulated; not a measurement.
{"formula": "SrYPd10", "space_group": "Pmmm", "property": "optical response and colour of a metal", "method": {"name": "r²SCAN", "program": "dft", "known_error": "In our tests on 21 metals, its reflectance near 633 nm missed the measured one by 4 percentage points in the median, but by 19 to 28 in copper, TiN and AuAl₂, and in an earlier test by 38 in VN."}, "notes": ["The spectrum is that of independent particles, without local fields or spin–orbit coupling. The free electrons' damping isn't calculated, but taken as 0.1 eV. The transitions between bands are smeared by 0.1 eV, and their lifetimes, which would smooth peaks and dips, are left out.", "A reflectance is a flat surface's at normal incidence, and the colour is that of its mirror reflection in daylight. They and ε are means over polarisations. The film is free-standing and has that mean ε, and the sunlight is AM1.5G. The sphere is far smaller than the wavelength, and a value for a range is a mean over photon energy.", "The lowest plasmon is taken as the first energy at which ε₁ rises through zero with an ε₂ under 2, or under 5 if that zero is sharp. The strongest peak of energy loss can lie far higher."], "structure": {"cell": {"a": 4.446, "b": 5.315, "c": 9.212}, "sites": [["Sr", "1a", 0, 0, 0], ["Y", "1g", 0, 0.5, 0.5], ["Pd", "1d", 0.5, 0, 0.5], ["Pd", "1f", 0.5, 0.5, 0], ["Pd", "2q", 0, 0, 0.341], ["Pd", "2r", 0, 0.5, 0.1787], ["Pd", "4v", 0.5, 0.2519, 0.2547]], "relaxed_in": "r²SCAN", "starting_structure": "a calculated one from the Alexandria database"}, "values": {"unscreened_plasma_energy_of_free_electrons_eV": 4.28, "least_unscreened_plasma_energy_over_polarisations_eV": 3.35, "polarisation_of_plasmon_and_onset": "along a", "lowest_plasmon_eV": 7.51, "interband_onset_eV": null, "reflectance_percent": {"450 nm": 54, "550 nm": 61, "633 nm": 63, "650 nm": 63}, "permittivity_at_633_nm": {"ε1": -8.4, "ε2": 20}, "interband_ε2": {"0.5 eV": 52, "0.75 eV": 39, "1 eV": 43, "1.25 eV": 39, "1.5 eV": 26, "2 eV": 19, "3 eV": 11, "5 eV": 5.5}, "plasmonic_quality_−ε1/ε2_at_633_nm": 0.42, "colour_CIELAB": {"L*": 82, "a*": -1, "b*": 6, "C*": 6}, "sunlight_absorbed_by_an_opaque_piece_percent": 36, "daylight_through_a_10_nm_film_percent": 25, "width_of_hyperbolic_range_eV": 0.0, "absorption_of_a_small_sphere_in_water_um2_per_um3": {"400 to 700 nm": 18, "700 to 1350 nm": 4.6}, "mean_interband_ε2_from_800_to_2500_nm": 38}, "ground_state": {"method": "r²SCAN", "program": "dft", "energy_above_hull_meV_per_atom": 34, "magnetic_order": "none"}, "notes_on_the_results": {"notes": ["The free electrons' plasma energy is 4.28 eV (5.2 along a, 4.1 along b and 3.3 along c). The plasmon is given for light polarised along a, where the crystal conducts best. That polarisation's ε₁ first rises through zero at 0.99 eV, but with an ε₂ of 39 that is too damped to count as a plasmon. The lowest zero that is sharp, or has little loss, is the plasmon at 7.51 eV. By axis, the lowest plasmons are: 7.51 eV (a zero at 0.99 eV is too damped) along a, none under 8 eV along b and none under 8 eV along c.", "For light polarised along a, the ε₂ of the transitions between bands is already over 1 at 0.3 eV, the lowest energy that is looked at, so no onset is given. A clear window, in which it stays under 1 just above the plasmon, is looked for only where the plasmon lies under 5 eV.", "At 633 nm, by axis, ε is −14 + 19i along a, −5.8 + 19i along b and −5.3 + 21i along c. Depending on the polarisation, it reflects 70% along a, 60% along b and 60% along c, a contrast of 10 points.", "The absorption of a small sphere of it in water has no strong, clear peak between 0.5 and 5 eV, but rises to 93 μm² per μm³ by 5 eV. The sphere's plasmon needs ε₁ near −3.5 and a small ε₂.", "From 7.51 eV to 7.65 eV, ε₁ is negative for one polarisation and positive for another, and that is the widest of several such stretches. But to count as hyperbolic it has to be larger in size than ε₂ in both, and no such range is 0.05 eV wide. Within that stretch it comes nearest at 7.56 eV, where ε is 0.04 + 1.6i along a, −1.2 + 2.1i along b and −1.0 + 2.3i along c."]}, "run_times": {"this_property": ["r²SCAN single point with independent-particle optics (12 atoms, 280 k-points, 140-point k-mesh for the optics, 226 bands, k·p interpolation between the k-points): 6.2 min on 4 vCPUs (Intel Xeon)."]}}